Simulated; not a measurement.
{"defect": "interstitial O", "place": "3.0 Å into the GaN from interface 1, the Ga face, (0001), of GaN under SiO₂", "stack": "SiO₂ on the polar faces of GaN", "series": ["interstitial O in a stack of SiO₂ on the polar faces of GaN, by its depth at interface 1, the Ga face, (0001), of GaN under SiO₂"], "model": "The clean cell has 266 atoms and is 11.5 × 11.5 Å in the plane. It repeats 12 Å of GaN and 13 Å of amorphous SiO₂, with no vacuum. In the plane the GaN has r²SCAN's lattice constant (a = 3.184 Å). The film is one small, fully bonded network of about 2.3 g/cm³, which stands in for the glass. Interface 1 has 12 Ga–O bonds to the film. Interface 2 has seven N–Si and four N–Ga bonds to the film, with four Ga atoms in the film beside it. Both faces' bonding was chosen by counting electrons, to fill every bond and to offset the crystal's polarisation. The cell has one threefold Ga atom and three threefold O atoms. The cell is one of 48 networks that were annealed by switching bonds under a model of springs, with six H atoms on chosen sorts of site. The learned potential PET-MAD relaxed the lowest, and r²SCAN chose among eight for a low energy, a clean gap, a small field in the channel and a usual density. The cell was aged until 47 anneals and pushes with PET-MAD proposed nothing that r²SCAN put 0.01 eV lower. r²SCAN then relaxed its atoms and its period. A real interface has many local structures, and this is only one.", "method": "Plane-wave PAW DFT in our DFT code, with waves that fade out about a cutoff of 510 eV and end at 561, the one k-point (¼, ¼, ¼) and 0.01 eV of Gaussian smearing. The meta-GGA r²SCAN and the screened hybrid HSE06 each relaxed all the atoms, at a fixed lattice. The learned potential PET-MAD, which knows no charge, relaxed 80 starts near this site and proposed 32 forms. Rough neutral single points, and then the relaxed states' orbitals, suggested which charges could be stable with the Fermi level between about -0.2 and 3.5 eV on HSE06's scale below. No charge past ±4 was tried, nor past ±2 in a cell that differs from the clean one only by an O atom or an added H. r²SCAN relaxed the likeliest forms, and some that were built by rule, with the charge +2, +1 or 0. In each charge that it held, it also relaxed any new form among the lowest two that another learned potential found from those forms and 32 or more distortions. That search had two rounds, whose starts and forms are counted together, repeats included. The second had more and other distortions, and handed up to twice as many forms to r²SCAN. HSE06 relaxed the lowest of them and further starts, with the charge +2, +1 or 0. Each charge's lowest state was then solved again, in every functional, with a free spin and a search for lower electronic states. A charge counts only if it stays at the defect. Its periodic images are removed by this study's own solution of Komsa and Pasquarello's model, with a Gaussian charge and a fitted dipole between layers of calculated permittivity, lined up at the far atoms. As a check, HSE06 relaxed each state again in a cell of twice the area, without that search. A layer's band edges are calculated apart, in the same functional on a k-mesh, and lined up by the potential at its inner atoms. They are the bulk material's, and lack a thin layer's confinement, though a monolayer's are those of the lone sheet. A crystal's have r²SCAN's shift from spin–orbit coupling, which nothing else has, and a glass's lie in the tails of its bands. No energy has vibrations or temperature.", "known_errors": "Against 10 measured levels of dangling bonds at Si and SiC under SiO₂, HSE06 was 0.58 eV off on average (28% of the gap). That failed our check, as it did no better between like cases than predicting no change. On Si its +1/0 levels were on average 0.31 eV too low (28%), and its 0/−1 levels 0.13 eV too high (12%). On SiC those of a C adatom over a second-layer C, which may not be the measured centre, were 2.01 eV too high (62%). On the hollow site, which was tried afterwards, its +1/0 level was 0.43 eV too low (13%), and its 0/−1 level 0.92 eV too high (28%). Against 46 measured levels of main-group defects in bulk crystals, placed in the middle of such stacks' channels, HSE06 gave a value for 43, and was 0.13 eV off on average (7% of the gap). That missed our marks, but beat predicting no change between like cases. Against 24 measured levels of transition metals placed likewise, HSE06 was 0.18 eV off on average (13% of the gap). That passed our check. Against 9 measured levels in insulators, which are less surely assigned, HSE06 gave a value for 7, and was 0.54 eV off on average (8% of the insulator's calculated gap), mostly too low. That missed our marks, but beat predicting no change between like cases. Against 36 measured valence offsets at insulators, HSE06 was 0.73 eV off on average (36% of their size), mostly too low. That missed our marks, but beat predicting no change between like cases. HSE06's isotropic hyperfine couplings were a median of 22% from 9 measured ones. That missed our marks, but beat predicting no change between like cases. This stack's HSE06 barrier for holes from GaN into amorphous SiO₂, at its (0001) face, is 1.16 eV (53%) under the median of 4 laboratories' measurements, which span 1.4 eV. This stack's HSE06 barrier for holes from GaN into amorphous SiO₂, at its (000-1) face, is 1.60 eV (60%) under the median of 2 laboratories' measurements, which span 1.1 eV. This stack's HSE06 barrier for electrons from GaN into amorphous SiO₂, at its (0001) face, is 0.31 eV (11%) over one laboratory's measurement. This stack's HSE06 barrier for electrons from GaN into amorphous SiO₂, at its (000-1) face, is 1.10 eV (52%) over one laboratory's measurement. A 4×4 k-mesh moved r²SCAN's formation energies of seven defects by up to 0.03 eV (about 1%) in a stack on Si that is 12 Å wide, and a Si vacancy's by 0.18 eV (about 5%) in one of 11 Å. The search for forms had one round unless the method says two, and it can miss a lower one, above all in a glass. After one round, a harder search put some charge over 0.1 eV lower in r²SCAN in 18 of 70 random defects, by 0.55 eV on average (19% of those formation energies) and up to 1.3. After two, a third round did so in 8 of 50 others, by 0.47 eV on average (23% of those formation energies) and up to 1.0. A state with fewer than two unpaired electrons had our DFT code's light search for lower electronic states, and its standard one lowered none of 180 such states. In 139 defects, VASP's r²SCAN levels on the same structures differed by 0.02 eV on average (0.8% of the first layer's HSE06 gap).", "notes": ["In HSE06 these atoms have left their sites in the clean stack, by up to 2.7 Å: in charge +2 and +1, N101. The energies and levels of such a charge include that rearrangement.", "In HSE06's charge +2 and +1 the added atom has pushed one of the stack's own over 2 Å away. The place given is the added atom's, and the trap may lie several Å from it."], "conventions": "Edges, levels and orbitals count from each functional's own valence edge of GaN, where that layer comes nearest to the defect. A formation energy has the Fermi level there, and exchanges atoms with O₂ molecules. Atoms keep their numbers in the clean stack. The near atoms' places count from the defect's centre, with z across the layers. Each is at its periodic image nearest that, so a bond may cross the cell's edge. An IAO charge is an atom's charge in our DFT code's intrinsic atomic orbitals. A distortion includes any shift of whole layers against each other, which so small a cell can exaggerate.", "band_edges_eV": {"HSE06": {"GaN": {"valence": 0.0, "conduction": 3.21}, "amorphous SiO₂": {"valence": -1.03, "conduction": 6.45}}, "HISS": {"GaN": {"valence": 0.0, "conduction": 4.06}, "amorphous SiO₂": {"valence": -1.32, "conduction": 7.22}}, "TASK": {"GaN": {"valence": 0.0, "conduction": 3.11}, "amorphous SiO₂": {"valence": -0.9, "conduction": 7.6}}, "r²SCAN": {"GaN": {"valence": 0.0, "conduction": 2.36}, "amorphous SiO₂": {"valence": -0.76, "conduction": 5.61}}, "G₀W₀ from HSE06, in the bulk crystal, on HSE06's scale, with no like correction to the defect's levels": {"known_error": "G₀W₀'s edges aren't shown to be better than the hybrids'. It has no vertex terms or vibrations, its gap of Si is 1.41 eV, or 26% over the 1.12 measured at room temperature, and a start from r²SCAN made seven crystals' gaps 6 to 15% narrower.", "GaN": {"valence": -0.8, "conduction": 3.11}}}, "lowest held charges as the Fermi level rises through the gap of GaN": {"HSE06": ["+2", "+1", "0"], "HISS": ["+2", "+1", "0"], "TASK": ["+2", "+1", "0"], "r²SCAN": ["+2", "+1", "0"]}, "charge_transition_levels": [{"charges": "+2/+1", "eV": {"HSE06": 1.37, "HISS": 1.76, "TASK": 0.97, "r²SCAN": 0.86}, "against GaN": {"in the gap": ["HSE06", "HISS", "TASK", "r²SCAN"]}, "in_HSE06": {"both_charges_can_be_the_lowest": true, "mass_weighted_distortion_angstrom_root_u": 2.4, "from the edges of GaN, eV": {"over_valence": 1.37, "under_conduction": 1.84}, "from the edges of amorphous SiO₂, eV": {"over_valence": 2.4, "under_conduction": 5.07}, "at the fixed atoms of charge +2": {"vertical_level_eV": 2.26, "relaxation_energy_eV": 0.89}, "at the fixed atoms of charge +1": {"vertical_level_eV": 0.53, "relaxation_energy_eV": 0.85}, "eV in a cell of twice the area": 1.29}}, {"charges": "+1/0", "eV": {"HSE06": 2.33, "HISS": 2.77, "TASK": 2.13, "r²SCAN": 1.8}, "against GaN": {"in the gap": ["HSE06", "HISS", "TASK", "r²SCAN"]}, "in_HSE06": {"both_charges_can_be_the_lowest": true, "mass_weighted_distortion_angstrom_root_u": 14.9, "note": "The two charges differ in their bonds, so the distortion and any relaxation energy include that rebonding, which may have a barrier.", "from the edges of GaN, eV": {"over_valence": 2.33, "under_conduction": 0.88}, "from the edges of amorphous SiO₂, eV": {"over_valence": 3.36, "under_conduction": 4.12}, "eV in a cell of twice the area": 2.27}}], "U = E(q+1) + E(q−1) − 2E(q), in eV, by q": {"+1": {"HSE06": 0.95, "HISS": 1.01, "TASK": 1.16, "r²SCAN": 0.94}}, "charge_states": [{"charge": "+2", "formation_energy_eV": {"HSE06": -2.21, "HISS": -3.19, "r²SCAN": -1.29}, "in_HSE06": {"net_spin_moment_mu_B": 2, "atoms": [{"atom": "O267", "bonds_angstrom": {"Ga113": 1.967, "Ga115": 2.036, "Ga118": 2.04, "Ga86": 2.068}, "bond_angles_degrees": [103.7, 107.9, 110.2, 110.8, 111.6, 112.4], "iao_charge": -0.7}, {"atom": "N128", "bonds_angstrom": {"N101": 1.269, "Ga140": 1.975, "Ga143": 2.038}, "bond_angles_degrees": [107.9, 108.5, 137.4], "iao_charge": -0.24, "iao_charge_in_the_clean_stack": -0.84}, {"atom": "N101", "bonds_angstrom": {"N128": 1.269, "Ga113": 1.973, "Ga146": 1.974}, "bond_angles_degrees": [105.8, 126.3, 127.8], "iao_charge": -0.3, "iao_charge_in_the_clean_stack": -0.85}, {"atom": "Ga86", "bonds_angstrom": {"N70": 1.897, "N73": 1.901, "N68": 1.909, "O267": 2.068}, "bond_angles_degrees": [104.4, 105.4, 105.6, 113.2, 113.2, 114.0], "iao_charge": 0.9, "iao_charge_in_the_clean_stack": 0.85}, {"atom": "Ga115", "bonds_angstrom": {"N100": 1.902, "N103": 1.905, "N130": 1.913, "O267": 2.036}, "bond_angles_degrees": [106.6, 107.1, 107.2, 110.5, 110.7, 114.3], "iao_charge": 0.91, "iao_charge_in_the_clean_stack": 0.85}, {"atom": "Ga118", "bonds_angstrom": {"N102": 1.905, "N104": 1.91, "N133": 1.948, "O267": 2.04}, "bond_angles_degrees": [105.9, 105.9, 108.7, 111.1, 111.9, 113.0], "iao_charge": 0.91, "iao_charge_in_the_clean_stack": 0.85}, {"atom": "Ga113", "bonds_angstrom": {"N98": 1.88, "N95": 1.881, "O267": 1.967, "N101": 1.973}, "bond_angles_degrees": [93.2, 108.8, 110.3, 112.1, 113.6, 116.3], "iao_charge": 0.93, "iao_charge_in_the_clean_stack": 0.85}, {"atom": "Ga146", "bonds_angstrom": {"O247": 1.782, "N130": 1.901, "N133": 1.907, "N101": 1.974}, "bond_angles_degrees": [100.1, 100.6, 107.6, 109.5, 118.0, 118.4], "iao_charge": 0.96, "iao_charge_in_the_clean_stack": 0.94}], "new_bonds_angstrom": {"Ga86–O267": 2.07, "N101–N128": 1.27, "N101–Ga146": 1.97, "Ga113–O267": 1.97, "Ga115–O267": 2.04, "Ga118–O267": 2.04}, "broken_bonds_angstrom": {"Ga86–N101": 4.74, "N101–Ga115": 3.49, "N101–Ga118": 3.46, "Ga113–N128": 2.93, "N128–Ga146": 2.62}, "largest_move_of_a_host_atom_angstrom": {"within 5 Å": 2.77, "beyond": 0.44}, "hirshfeld_spins": {"N128": 0.77, "N101": 0.71}, "hyperfine_couplings_MHz": [{"atom": "Ga140", "isotope": "Ga-69", "isotropic": 135.7, "principal_values": [123.3, 124.2, 159.5]}, {"atom": "Ga113", "isotope": "Ga-69", "isotropic": 83.4, "principal_values": [71.4, 73.2, 105.7]}, {"atom": "Ga143", "isotope": "Ga-69", "isotropic": 58.0, "principal_values": [48.7, 49.6, 75.8]}, {"atom": "Ga146", "isotope": "Ga-69", "isotropic": 47.3, "principal_values": [36.3, 37.0, 68.5]}], "localised_orbitals": [{"eV": 1.93, "spin": "down", "filling": 0.0, "share_on_the_near_atoms": 0.55, "largest_shares": {"N101": 0.47, "N128": 0.19, "Ga140": 0.07}}], "included_correction_for_periodic_images_eV": 0.29, "near_atoms_angstrom": {"O267": [0.67, -0.06, -0.95], "Ga113": [-1.17, -0.6, -0.48], "N101": [-0.82, -0.49, 1.46], "Ga118": [1.13, 1.8, -0.26], "Ga146": [0.9, -0.03, 2.31], "Ga115": [2.04, -1.43, -0.33], "N133": [1.13, 1.75, 1.69], "N98": [-2.43, 0.7, -0.95], "N130": [2.01, -1.39, 1.58], "N128": [-1.61, -0.77, 2.41], "N95": [-1.57, -2.37, -0.97], "Ga86": [0.66, -0.07, -3.02], "N102": [-0.24, 2.95, -0.91], "Ga116": [-1.98, 2.44, -0.22], "N100": [1.47, -3.12, -0.98], "N131": [-1.97, 2.44, 1.82], "Ga112": [-0.27, -3.64, -0.29], "N68": [-1.12, -0.58, -3.49], "N104": [2.85, 2.21, -0.97], "N103": [3.74, -0.86, -0.98], "Ga143": [-2.77, 0.87, 2.75], "N73": [1.09, 1.71, -3.54], "Ga140": [-1.81, -2.74, 2.5], "O247": [0.71, -0.29, 4.07], "N70": [1.96, -1.35, -3.53]}}, "change of HSE06's formation energy in a cell of twice the area, eV": 0.1, "higher_forms_without_the_electronic_search": {"r²SCAN": [{"eV_higher": 0.4, "net_spin_moment_mu_B": 2, "new_bonds_angstrom": {"Ga86–O267": 2.05, "N101–N133": 1.28, "N101–Ga146": 2.01, "Ga113–O267": 2.09, "Ga115–O267": 2.02, "Ga118–O267": 1.96}, "broken_bonds_angstrom": {"Ga86–N101": 4.62, "N101–Ga113": 3.32, "N101–Ga115": 3.36, "Ga118–N133": 2.81, "N133–Ga146": 2.69}}, {"eV_higher": 0.57, "net_spin_moment_mu_B": 0, "new_bonds_angstrom": {"Ga86–O267": 2.06, "N101–N128": 1.26, "N101–Ga146": 2.0, "Ga113–O267": 1.97, "Ga115–O267": 2.02, "Ga118–O267": 2.05}, "broken_bonds_angstrom": {"Ga86–N101": 4.71, "N101–Ga115": 3.52, "N101–Ga118": 3.43, "Ga113–N128": 2.91, "N128–Ga146": 2.6}}, {"eV_higher": 0.64, "net_spin_moment_mu_B": 2, "new_bonds_angstrom": {"Ga86–O267": 2.1, "N101–N128": 1.28, "N101–Ga143": 2.06, "Ga113–O267": 1.98, "Ga115–O267": 2.04, "Ga118–O267": 2.02}, "broken_bonds_angstrom": {"Ga86–N101": 4.97, "N101–Ga115": 4.07, "N101–Ga118": 3.67, "Ga113–N128": 2.89, "N128–Ga143": 2.68}}, {"eV_higher": 0.7, "net_spin_moment_mu_B": 2, "new_bonds_angstrom": {"Ga86–O267": 2.11, "N101–N128": 1.27, "N101–Ga143": 1.98, "N101–Ga146": 1.98, "Ga113–O267": 1.98, "Ga115–O267": 2.02, "Ga118–O267": 2.04}, "broken_bonds_angstrom": {"Ga86–N101": 5.63, "N101–Ga113": 2.87, "N101–Ga115": 4.28, "N101–Ga118": 3.87, "N128–Ga143": 2.77, "N128–Ga146": 2.59}}, {"eV_higher": 1.79, "net_spin_moment_mu_B": 0, "new_bonds_angstrom": {"Ga86–O267": 2.09, "N98–N101": 1.26, "N101–Ga116": 1.95, "Ga113–O267": 1.97, "Ga115–O267": 1.98, "Ga118–O267": 2.05}, "broken_bonds_angstrom": {"Ga86–N101": 3.67, "N98–Ga113": 2.62, "N98–Ga116": 2.71, "N101–Ga115": 4.58, "N101–Ga118": 3.17}}, {"eV_higher": 2.95, "net_spin_moment_mu_B": 0, "new_bonds_angstrom": {"Ga86–O267": 1.95, "N101–O267": 1.34, "Ga115–O267": 1.97}, "broken_bonds_angstrom": {"Ga86–N101": 2.84, "N101–Ga115": 2.67}}, {"eV_higher": 3.08, "net_spin_moment_mu_B": 0, "new_bonds_angstrom": {"Ga80–O267": 2.0, "N95–O267": 1.33, "Ga112–O267": 1.95}, "broken_bonds_angstrom": {"Ga80–N95": 2.74, "N95–Ga112": 2.75}}, {"eV_higher": 3.31, "net_spin_moment_mu_B": 0, "new_bonds_angstrom": {"N101–O267": 1.35, "Ga115–O267": 1.96, "Ga118–O267": 1.95}, "broken_bonds_angstrom": {"N101–Ga115": 2.67, "N101–Ga118": 2.73}}, {"eV_higher": 3.43, "net_spin_moment_mu_B": 0, "new_bonds_angstrom": {"N68–O267": 1.35, "Ga80–O267": 1.94, "Ga86–O267": 1.95}, "broken_bonds_angstrom": {"N68–Ga80": 2.73, "N68–Ga86": 2.66}}]}}, {"charge": "+1", "formation_energy_eV": {"HSE06": -0.83, "HISS": -1.44, "r²SCAN": -0.43}, "in_HSE06": {"net_spin_moment_mu_B": 1, "atoms": [{"atom": "O267", "bonds_angstrom": {"Ga113": 2.017, "Ga86": 2.022, "Ga115": 2.025, "Ga118": 2.041}, "bond_angles_degrees": [105.9, 108.6, 109.2, 110.2, 111.2, 111.5], "iao_charge": -0.7}, {"atom": "N128", "bonds_angstrom": {"N101": 1.356, "Ga140": 1.901, "Ga143": 1.928}, "bond_angles_degrees": [105.1, 107.5, 139.5], "iao_charge": -0.33, "iao_charge_in_the_clean_stack": -0.84}, {"atom": "Ga86", "bonds_angstrom": {"N70": 1.906, "N73": 1.909, "N68": 1.913, "O267": 2.022}, "bond_angles_degrees": [106.1, 106.2, 106.4, 112.2, 112.5, 112.8], "iao_charge": 0.9, "iao_charge_in_the_clean_stack": 0.85}, {"atom": "N101", "bonds_angstrom": {"N128": 1.356, "Ga113": 1.855, "Ga146": 1.879}, "bond_angles_degrees": [103.2, 127.8, 128.3], "iao_charge": -0.59, "iao_charge_in_the_clean_stack": -0.85}, {"atom": "Ga115", "bonds_angstrom": {"N130": 1.908, "N100": 1.91, "N103": 1.914, "O267": 2.025}, "bond_angles_degrees": [106.6, 106.9, 107.6, 110.4, 111.6, 113.4], "iao_charge": 0.91, "iao_charge_in_the_clean_stack": 0.85}, {"atom": "Ga118", "bonds_angstrom": {"N102": 1.909, "N104": 1.919, "N133": 1.939, "O267": 2.041}, "bond_angles_degrees": [105.1, 105.5, 110.9, 111.2, 111.5, 112.4], "iao_charge": 0.91, "iao_charge_in_the_clean_stack": 0.85}, {"atom": "Ga113", "bonds_angstrom": {"N101": 1.855, "N95": 1.901, "N98": 1.912, "O267": 2.017}, "bond_angles_degrees": [94.7, 108.5, 109.5, 112.3, 113.2, 117.0], "iao_charge": 0.91, "iao_charge_in_the_clean_stack": 0.85}, {"atom": "Ga146", "bonds_angstrom": {"O247": 1.794, "N101": 1.879, "N133": 1.925, "N130": 1.928}, "bond_angles_degrees": [103.4, 104.0, 106.3, 112.4, 114.4, 115.9], "iao_charge": 0.96, "iao_charge_in_the_clean_stack": 0.94}], "new_bonds_angstrom": {"Ga86–O267": 2.02, "N101–N128": 1.36, "N101–Ga146": 1.88, "Ga113–O267": 2.02, "Ga115–O267": 2.03, "Ga118–O267": 2.04}, "broken_bonds_angstrom": {"Ga86–N101": 4.67, "N101–Ga115": 3.47, "N101–Ga118": 3.4, "Ga113–N128": 2.89, "N128–Ga146": 2.55}, "largest_move_of_a_host_atom_angstrom": {"within 5 Å": 2.73, "beyond": 0.58}, "hirshfeld_spins": {"N128": 0.57, "N101": 0.19}, "hyperfine_couplings_MHz": [{"atom": "Ga113", "isotope": "Ga-69", "isotropic": 254.4, "principal_values": [234.7, 235.1, 293.3]}, {"atom": "Ga146", "isotope": "Ga-69", "isotropic": 204.9, "principal_values": [182.7, 183.7, 248.4]}, {"atom": "Ga140", "isotope": "Ga-69", "isotropic": -109.8, "principal_values": [-114.9, -110.0, -104.3]}, {"atom": "N128", "isotope": "N-14", "isotropic": 35.4, "principal_values": [0.0, 1.7, 104.4]}], "localised_orbitals": [{"eV": 0.0, "spin": "up", "filling": 1.0, "share_on_the_near_atoms": 0.39, "largest_shares": {"N128": 0.37, "N101": 0.22}}, {"eV": 0.58, "spin": "up", "filling": 1.0, "share_on_the_near_atoms": 0.6, "largest_shares": {"N101": 0.5, "N128": 0.17}}, {"eV": 0.79, "spin": "down", "filling": 1.0, "share_on_the_near_atoms": 0.56, "largest_shares": {"N101": 0.47, "N128": 0.2}}], "included_correction_for_periodic_images_eV": 0.08, "near_atoms_angstrom": {"O267": [0.68, -0.06, -0.97], "Ga113": [-1.16, -0.65, -0.39], "N101": [-0.82, -0.44, 1.42], "Ga118": [1.13, 1.79, -0.24], "Ga146": [0.81, -0.02, 2.26], "Ga115": [2.03, -1.42, -0.31], "N98": [-2.42, 0.68, -0.96], "N133": [1.17, 1.78, 1.7], "N130": [2.02, -1.37, 1.6], "N95": [-1.58, -2.4, -1.0], "N128": [-1.63, -0.76, 2.46], "Ga86": [0.66, -0.08, -2.99], "N102": [-0.23, 2.95, -0.91], "Ga116": [-1.96, 2.4, -0.19], "N100": [1.48, -3.12, -0.98], "N131": [-1.95, 2.45, 1.83], "Ga112": [-0.28, -3.64, -0.29], "N68": [-1.11, -0.59, -3.51], "N104": [2.86, 2.21, -0.97], "Ga143": [-2.68, 0.82, 2.78], "N103": [3.74, -0.86, -0.98], "Ga140": [-1.81, -2.66, 2.47], "N73": [1.09, 1.7, -3.54], "O247": [0.74, -0.25, 4.04], "N70": [1.97, -1.35, -3.53]}}, "change of HSE06's formation energy in a cell of twice the area, eV": 0.02, "higher_forms_without_the_electronic_search": {"r²SCAN": [{"eV_higher": 0.45, "net_spin_moment_mu_B": 1, "new_bonds_angstrom": {"Ga86–O267": 2.02, "N101–N133": 1.36, "N101–Ga146": 1.92, "Ga113–O267": 2.09, "Ga115–O267": 2.02, "Ga118–O267": 1.99}, "broken_bonds_angstrom": {"Ga86–N101": 4.6, "N101–Ga113": 3.36, "N101–Ga115": 3.3, "Ga118–N133": 2.83, "N133–Ga146": 2.61}}, {"eV_higher": 1.29, "net_spin_moment_mu_B": 1, "new_bonds_angstrom": {"Ga86–O267": 1.94, "N101–O267": 1.36, "Ga115–O267": 1.95}, "broken_bonds_angstrom": {"Ga86–N101": 2.83, "N101–Ga115": 2.66}}, {"eV_higher": 1.36, "net_spin_moment_mu_B": 1, "new_bonds_angstrom": {"N101–O267": 1.36, "Ga113–O267": 1.97, "Ga118–O267": 1.96}, "broken_bonds_angstrom": {"N101–Ga113": 2.76, "N101–Ga118": 2.68}}, {"eV_higher": 1.44, "net_spin_moment_mu_B": 1, "new_bonds_angstrom": {"N101–O267": 1.36, "Ga113–O267": 1.96, "Ga115–O267": 1.97}, "broken_bonds_angstrom": {"N101–Ga113": 2.77, "N101–Ga115": 2.66}}, {"eV_higher": 1.73, "net_spin_moment_mu_B": 1, "new_bonds_angstrom": {"N68–O267": 1.35, "Ga80–O267": 1.93, "Ga86–O267": 1.94}, "broken_bonds_angstrom": {"N68–Ga80": 2.73, "N68–Ga86": 2.67}}]}}, {"charge": "0", "formation_energy_eV": {"HSE06": 1.49, "HISS": 1.33, "r²SCAN": 1.37}, "in_HSE06": {"net_spin_moment_mu_B": 0, "atoms": [{"atom": "O267", "bonds_angstrom": {"N101": 1.438, "Ga113": 1.801, "Ga118": 2.176, "Ga146": 2.251}, "bond_angles_degrees": [62.3, 91.8, 99.7, 122.0, 131.2, 146.6], "iao_charge": -0.5}, {"atom": "N101", "bonds_angstrom": {"O267": 1.438, "Ga115": 1.92, "Ga86": 1.941, "Ga118": 1.972}, "bond_angles_degrees": [77.6, 96.9, 115.3, 116.9, 120.1, 123.5], "iao_charge": -0.52, "iao_charge_in_the_clean_stack": -0.85}, {"atom": "Ga113", "bonds_angstrom": {"O267": 1.801, "N95": 1.911, "N98": 1.921, "N128": 1.982}, "bond_angles_degrees": [83.5, 97.8, 111.3, 114.1, 120.4, 120.7], "iao_charge": 0.92, "iao_charge_in_the_clean_stack": 0.85}], "new_bonds_angstrom": {"N101–O267": 1.44, "Ga113–O267": 1.8, "Ga118–O267": 2.18, "Ga146–O267": 2.25}, "broken_bonds_angstrom": {"N101–Ga113": 2.95}, "largest_move_of_a_host_atom_angstrom": {"within 5 Å": 0.52, "beyond": 0.17}, "included_correction_for_periodic_images_eV": 0.0, "near_atoms_angstrom": {"O267": [0.0, 0.0, 0.0], "N101": [1.02, 0.02, -1.01], "Ga113": [-1.64, -0.74, 0.02], "Ga118": [1.17, 1.82, -0.22], "Ga146": [0.5, -0.14, 2.19], "N128": [-1.4, -0.7, 1.98], "Ga115": [2.07, -1.42, -0.32], "N133": [1.09, 1.73, 1.75], "N98": [-2.57, 0.67, -0.89], "N130": [1.91, -1.39, 1.6], "Ga86": [0.64, -0.06, -2.92], "N95": [-1.66, -2.41, -0.92], "N102": [-0.24, 2.95, -0.9], "Ga116": [-1.97, 2.38, -0.21], "N100": [1.47, -3.14, -0.97], "N131": [-1.97, 2.43, 1.81], "Ga112": [-0.29, -3.63, -0.28]}}, "change of HSE06's formation energy in a cell of twice the area, eV": -0.05, "higher_forms_without_the_electronic_search": {"HSE06": [{"eV_higher": 0.14, "net_spin_moment_mu_B": 0, "new_bonds_angstrom": {"Ga86–O267": 1.98, "N101–N128": 1.47, "N101–Ga146": 1.82, "Ga113–O267": 2.09, "Ga115–O267": 2.02, "Ga118–O267": 2.03}, "broken_bonds_angstrom": {"Ga86–N101": 4.6, "N101–Ga115": 3.38, "N101–Ga118": 3.33, "Ga113–N128": 2.96, "N128–Ga146": 2.45}}], "r²SCAN": [{"eV_higher": 0.11, "net_spin_moment_mu_B": 0, "new_bonds_angstrom": {"Ga86–O267": 1.99, "N101–N128": 1.49, "N101–Ga146": 1.82, "Ga113–O267": 2.09, "Ga115–O267": 2.02, "Ga118–O267": 2.03}, "broken_bonds_angstrom": {"Ga86–N101": 4.6, "N101–Ga115": 3.39, "N101–Ga118": 3.33, "Ga113–N128": 3.0, "N128–Ga146": 2.43}}, {"eV_higher": 0.17, "net_spin_moment_mu_B": 0, "new_bonds_angstrom": {"Ga86–O267": 1.85, "N101–O267": 1.46, "Ga115–O267": 1.88}, "broken_bonds_angstrom": {"Ga86–N101": 2.93, "N101–Ga115": 2.45}}, {"eV_higher": 0.2, "net_spin_moment_mu_B": 0, "new_bonds_angstrom": {"Ga86–O267": 1.8, "N101–O267": 1.45, "Ga113–O267": 2.07}, "broken_bonds_angstrom": {"Ga86–N101": 2.98}}, {"eV_higher": 0.23, "net_spin_moment_mu_B": 0, "new_bonds_angstrom": {"N95–O267": 1.45, "Ga113–O267": 1.8, "Ga140–O267": 2.03}, "broken_bonds_angstrom": {"N95–Ga113": 3.01, "Ga140–O151": 2.74}}, {"eV_higher": 0.26, "net_spin_moment_mu_B": 0, "new_bonds_angstrom": {"N101–O267": 1.47, "Ga113–O267": 2.03, "Ga118–O267": 1.82}, "broken_bonds_angstrom": {"N101–Ga118": 2.92}}, {"eV_higher": 0.47, "net_spin_moment_mu_B": 0, "new_bonds_angstrom": {"Ga85–O267": 1.84, "N100–O267": 1.44, "Ga114–O267": 1.83}, "broken_bonds_angstrom": {"Ga85–N100": 2.45, "N100–Ga114": 2.86}}, {"eV_higher": 0.52, "net_spin_moment_mu_B": 0, "new_bonds_angstrom": {"N68–O267": 1.48, "Ga80–O267": 1.8, "Ga86–O267": 2.03}, "broken_bonds_angstrom": {"N68–Ga80": 2.94}}]}}], "to_add_to_HSE06's_formation_energies_eV": {"with O from amorphous SiO₂ that is in equilibrium with the element Si": 4.29}, "agreement_of_the_functionals": {"formation_energies_of_one_sign": "3 of 3"}, "run_times": ["r²SCAN relaxation in our DFT code, 40 runs (266 to 267 atoms): 59 to 1,603 s each on 16 vCPUs (AMD EPYC, AMD EPYC 9755, Intel Xeon, Intel Xeon 6975P-C).", "search of the defect's forms with the learned potential PET-MAD, 2 runs (267 atoms): 470 to 556 s each on 16 vCPUs (AMD EPYC).", "r²SCAN single point with a search for lower states in our DFT code, 4 runs (266 to 267 atoms): 203 to 1,219 s each on 16 vCPUs (AMD EPYC, AMD EPYC 9755, Intel Xeon).", "r²SCAN rough single points on the proposed forms in our DFT code, 8 runs (267 atoms): 99 to 245 s each on 16 vCPUs (AMD EPYC, Intel Xeon).", "relaxations with a learned potential, and not DFT, 6 runs (267 atoms): 8 to 19 s each on one shared H100.", "HSE06 relaxation in our DFT code, 3 runs (266 to 267 atoms): 350 to 385 s each on 16 vCPUs (AMD EPYC).", "HSE06 single point with a search for lower states in our DFT code (266 atoms): 41 s on one H200.", "HSE06 relaxation in our DFT code, 2 runs (267 atoms): 530 to 636 s each on 32 vCPUs (AMD EPYC).", "HSE06 single point with a search for lower states in our DFT code, 3 runs (267 atoms): 930 to 4,645 s each on 32 vCPUs (AMD EPYC, Intel Xeon).", "HISS single point with a search for lower states in our DFT code, 3 runs (267 atoms): 55 to 104 s each on one H100.", "HISS single point with a search for lower states in our DFT code (266 atoms): 93 s on one H200.", "TASK single point with a search for lower states in our DFT code, 3 runs (267 atoms): 13 to 29 s each on one H100.", "TASK single point with a search for lower states in our DFT code (266 atoms): 142 s on 16 vCPUs (AMD EPYC).", "HSE06 single point with a search for lower states in our DFT code, 3 runs (267 atoms): 47 to 100 s each on one H100.", "r²SCAN relaxation in our DFT code (266 atoms): 13 s on one H100.", "HSE06 relaxation in our DFT code (532 atoms): 36 s on one H200.", "HSE06 relaxation in our DFT code, 3 runs (533 atoms): 45 to 92 s each on one H100."]}